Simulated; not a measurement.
{"material": "amorphous Al₅₉La₂₇Hf₇Si₇ oxynitride with 33% N", "family": "amorphous high-κ oxides", "design": {"base": "Al", "second": "Hf", "second_percent": 7, "third": "La", "third_percent": 27, "fourth": "Si", "fourth_percent": 7, "nitrogen": 33}, "nominal_atomic_percent": {"Al": 25.13, "Hf": 2.98, "La": 11.5, "N": 18.94, "O": 38.46, "Si": 2.98}, "method": "One cell of this glass, which learned potentials quenched from the melt and DFT then relaxed. One cell's values scatter about the glass's. Springs kept the hot anions from pairing. So fast a quench leaves more disorder than a real glass has, and the composition may really crystallise or unmix. VASP then calculated the cells in r²SCAN+rVV10 at one k-point, without spin. A cell counts as relaxed if no force is over 0.15 eV/Å. A learned potential proposes how the ions follow a strain or a field, and directions in which it slides are pinned. That can leave one cell's modulus a fifth too high. The moduli are Voigt's averages, an upper bound. Neighbours are counted within 1.32 times the cation's usual distance to its three nearest anions, and their means are over the cations. The mean bond length averages each kind of bond's median. The formation energy is from the elements' crystals and molecules, whose runs had their own cutoff and k-meshes, with no correction. The electrons' responses are plain r²SCAN's. The spectrum is of independent electrons on a finer mesh, with the empty bands raised by HSE06's shift. Tauc's line is fitted where α is 30,000 to 200,000 per cm, and no gap is given where it ends well below the cells' lowest transitions. The index is at 633 nm, from ε∞ in a finite field, with that spectrum's dispersion.", "check_against_measurements": {"summary": "Against measurements on dense films and bulk glasses of oxides and oxynitrides, this method's mean error, and its root-mean-square error in a change, were: density 1% low and 5% (45 cases); Young's modulus 18% low and 21% (29 cases); index 1% high and 3% (34 cases); dielectric constant κ 3% low and 37% (76 cases); Tauc gap 13% low and 23% (31 cases, and 1 with no value). Over amorphous materials of all sorts, they were 1% high and 2% for 50 bond lengths, and 1% high and 13% for 53 coordination numbers. No formation energy or thermal conductivity was compared.", "properties": {"density": {"bar": "met", "least_change_taken_as_resolved": "12%"}, "Young's modulus": {"bar": "missed, with an error in a change of 21% (23% among films), against a bar of 11% and 64% for predicting no change", "least_change_taken_as_resolved": "26%"}, "refractive index": {"bar": "missed, with an error in a change of 4.1% among films, against a bar of 3.5% and 19% for predicting no change", "least_change_taken_as_resolved": "7%"}, "dielectric constant κ": {"bar": "missed, with an error in a change of 37% (45% among films), against a bar of 15% and 90% for predicting no change", "least_change_taken_as_resolved": "57%"}, "Tauc gap": {"bar": "missed, with an error in a change of 23%, against a bar of 9% and 39% for predicting no change", "least_change_taken_as_resolved": "26%"}, "mean bond length": {"bar": "missed, with an error in a change of 2.7% among films, against a bar of 2% and 22% for predicting no change", "least_change_taken_as_resolved": "4%"}, "mean coordination number": {"bar": "missed, with an error in a change of 13% (15% among films), against a bar of 10% and 69% for predicting no change", "least_change_taken_as_resolved": "17%"}}}, "atoms_in_the_cell": {"Al": 25, "Hf": 3, "La": 12, "N": 19, "O": 39, "Si": 3}, "density_g_per_cm3": 4.736, "youngs_modulus_gpa": 132.434, "mean_coordination": 4.93, "mean_bond_length_angstrom": 2.11, "formation_energy_ev_per_atom": -2.738, "bulk_modulus_gpa": 104.235, "shear_modulus_gpa": 51.401, "failures": [], "structure_from_the_learned_potential": {"cubic_cell_side_angstrom": 11.07, "positions_angstrom": {"Al": [[1.457, 0.627, 5.625], [7.858, 6.03, 10.86], [4.098, 2.14, 1.132], [8.401, 9.152, 9.215], [8.345, 3.007, 3.12], [8.748, 10.881, 1.286], [3.208, 5.982, 7.855], [9.023, 6.2, 2.919], [0.462, 6.575, 5.898], [8.906, 8.302, 0.736], [3.645, 5.837, 2.272], [6.402, 3.027, 5.877], [5.588, 5.795, 5.206], [0.09, 4.675, 3.347], [8.148, 0.388, 4.813], [2.032, 2.903, 8.143], [7.072, 2.101, 0.628], [0.522, 10.166, 0.643], [4.667, 6.83, 10.63], [2.092, 3.253, 2.019], [5.335, 3.667, 2.822], [3.853, 1.246, 6.739], [10.787, 1.342, 2.932], [3.557, 8.939, 1.8], [10.56, 1.781, 7.603]], "Hf": [[2.95, 0.599, 10.158], [7.114, 1.054, 8.078], [9.055, 4.607, 5.799]], "La": [[8.045, 7.964, 6.232], [10.492, 6.32, 8.919], [1.233, 6.977, 0.987], [2.91, 4.047, 4.937], [5.878, 10.239, 10.921], [4.943, 0.611, 3.911], [2.02, 8.952, 8.474], [6.541, 8.296, 2.953], [10.419, 3.083, 0.021], [5.458, 3.757, 9.471], [10.627, 9.147, 3.573], [3.366, 8.552, 5.05]], "N": [[9.828, 6.301, 6.608], [9.229, 4.504, 3.714], [3.532, 5.546, 0.385], [8.091, 6.76, 1.456], [0.345, 0.208, 7.006], [9.725, 8.991, 7.979], [4.027, 10.22, 9.262], [0.353, 3.006, 2.48], [3.69, 2.661, 2.851], [4.909, 5.285, 3.495], [10.48, 0.398, 1.365], [4.912, 8.232, 0.745], [6.813, 1.71, 9.963], [2.858, 4.418, 8.822], [7.011, 4.798, 5.819], [2.631, 2.871, 0.185], [6.801, 9.767, 8.481], [4.097, 0.417, 0.747], [3.158, 11.063, 5.554]], "O": [[0.464, 2.53, 8.876], [8.476, 9.896, 10.841], [4.403, 9.574, 3.219], [9.816, 3.065, 6.729], [6.888, 10.398, 4.26], [7.185, 0.585, 1.491], [4.677, 2.488, 5.677], [4.404, 8.834, 7.035], [8.552, 7.538, 10.046], [6.196, 5.845, 10.299], [3.014, 7.423, 2.683], [10.627, 8.645, 0.898], [7.427, 1.53, 5.919], [0.89, 8.081, 5.062], [0.709, 5.056, 4.989], [8.412, 2.982, 1.347], [3.867, 7.067, 9.053], [8.764, 7.52, 4.115], [6.635, 2.838, 3.677], [9.052, 4.86, 10.249], [5.635, 3.118, 1.067], [1.665, 6.666, 7.237], [0.586, 0.37, 4.102], [1.262, 10.638, 10.185], [9.228, 10.254, 5.641], [10.782, 6.293, 2.612], [9.095, 1.446, 3.676], [8.558, 9.398, 2.22], [1.878, 9.462, 1.556], [5.326, 0.321, 7.236], [2.098, 4.923, 2.669], [9.157, 0.64, 8.009], [0.997, 7.633, 9.86], [1.966, 2.38, 6.399], [6.334, 2.898, 7.673], [5.922, 7.513, 5.067], [3.351, 1.742, 8.452], [4.101, 5.641, 6.307], [0.906, 4.892, 10.749]], "Si": [[2.51, 4.48, 10.538], [9.977, 10.421, 7.16], [5.136, 9.897, 7.99]]}}, "structure_relaxed_by_dft": {"cubic_cell_side_angstrom": 11.053, "positions_angstrom": {"Al": [[1.452, 0.609, 5.614], [7.844, 6.014, 10.843], [4.09, 2.134, 1.137], [8.392, 9.148, 9.203], [8.338, 3.001, 3.122], [8.72, 10.873, 1.281], [3.205, 5.987, 7.839], [9.005, 6.191, 2.925], [0.466, 6.572, 5.886], [8.877, 8.288, 0.73], [3.639, 5.825, 2.27], [6.406, 3.025, 5.853], [5.571, 5.779, 5.196], [0.102, 4.683, 3.332], [8.144, 0.388, 4.808], [2.035, 2.899, 8.141], [7.059, 2.102, 0.629], [0.516, 10.146, 0.633], [4.666, 6.807, 10.61], [2.083, 3.248, 2.003], [5.33, 3.655, 2.829], [3.854, 1.25, 6.732], [10.769, 1.34, 2.916], [3.542, 8.93, 1.8], [10.574, 1.743, 7.601]], "Hf": [[2.941, 0.623, 10.141], [7.114, 1.055, 8.049], [9.061, 4.587, 5.808]], "La": [[7.992, 7.943, 6.23], [10.476, 6.358, 8.911], [1.236, 6.976, 0.991], [2.891, 4.022, 4.924], [5.852, 10.214, 10.9], [4.921, 0.603, 3.899], [2.009, 8.974, 8.425], [6.525, 8.278, 2.952], [10.39, 3.082, 0.004], [5.429, 3.729, 9.45], [10.608, 9.13, 3.551], [3.365, 8.524, 5.051]], "N": [[9.814, 6.296, 6.599], [9.228, 4.497, 3.715], [3.518, 5.546, 0.389], [8.078, 6.744, 1.454], [0.369, 0.159, 7.009], [9.722, 8.95, 7.979], [4.019, 10.236, 9.226], [0.347, 3.005, 2.476], [3.681, 2.667, 2.848], [4.903, 5.277, 3.492], [10.458, 0.391, 1.361], [4.895, 8.212, 0.745], [6.818, 1.711, 9.942], [2.825, 4.431, 8.804], [7.017, 4.808, 5.812], [2.641, 2.862, 0.167], [6.795, 9.757, 8.453], [4.07, 0.406, 0.756], [3.152, 11.032, 5.553]], "O": [[0.487, 2.479, 8.89], [8.446, 9.891, 10.819], [4.397, 9.554, 3.212], [9.839, 3.056, 6.752], [6.874, 10.386, 4.256], [7.149, 0.584, 1.49], [4.671, 2.489, 5.666], [4.394, 8.814, 7.031], [8.518, 7.528, 10.031], [6.187, 5.816, 10.279], [3.013, 7.411, 2.682], [10.6, 8.635, 0.877], [7.45, 1.544, 5.916], [0.89, 8.079, 5.047], [0.713, 5.05, 4.987], [8.395, 2.983, 1.35], [3.902, 7.048, 9.027], [8.727, 7.516, 4.111], [6.631, 2.836, 3.698], [9.052, 4.863, 10.227], [5.627, 3.105, 1.08], [1.673, 6.686, 7.212], [0.574, 0.366, 4.096], [1.266, 10.621, 10.166], [9.207, 10.231, 5.641], [10.76, 6.306, 2.619], [9.082, 1.434, 3.662], [8.529, 9.383, 2.204], [1.854, 9.446, 1.582], [5.329, 0.324, 7.198], [2.078, 4.919, 2.655], [9.155, 0.619, 7.998], [1.034, 7.633, 9.842], [1.952, 2.355, 6.402], [6.312, 2.895, 7.651], [5.892, 7.503, 5.063], [3.39, 1.776, 8.438], [4.078, 5.635, 6.279], [0.895, 4.88, 10.76]], "Si": [[2.504, 4.482, 10.521], [9.968, 10.379, 7.154], [5.135, 9.894, 7.964]]}}, "run_times": ["melt and quench on the learned potential PET-MAD-S 1.6 (with VASP's single points, to correct its pressure), 6 runs (101 to 103 atoms): 3,400 to 6,140 s each on 4 vCPUs (AMD EPYC, Intel Xeon).", "r²SCAN+rVV10 relaxation in VASP, 6 runs (101 to 103 atoms): 434 to 728 s each on 16 vCPUs (AMD EPYC, Intel Xeon).", "r²SCAN response to a field in VASP, 4 runs (101 to 103 atoms): 1,318 to 2,484 s each on 16 vCPUs (AMD EPYC, Intel Xeon).", "r²SCAN+rVV10 force constants in VASP, 4 runs (101 to 103 atoms): 713 to 989 s each on 16 vCPUs (AMD EPYC, Intel Xeon).", "r²SCAN+rVV10 elastic constants in VASP, 6 runs (101 to 103 atoms): 1,029 to 1,833 s each on 16 vCPUs (AMD EPYC, Intel Xeon).", "HSE06 levels in VASP, 4 runs (101 to 103 atoms): 242 to 329 s each on 16 vCPUs (AMD EPYC, Intel Xeon).", "r²SCAN optical spectrum in VASP, 4 runs (101 to 103 atoms): 476 to 757 s each on 16 vCPUs (AMD EPYC, Intel Xeon).", "r²SCAN response to a field in VASP (again, by damped steps, as the Born charges had missed their sum rule) (101 atoms): 3,376 s on 16 vCPUs (AMD EPYC)."]}